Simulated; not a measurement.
{"formula": "TaNb11", "space_group": "Immm", "property": "surface energy and work function", "of": {"face": "(0 1 1)", "termination": "half a plane of Nb, with Nb at 0.56 Å, Nb at 1.14 Å, Nb at 1.73 Å, Nb at 2.27 Å, Nb at 2.83 Å and Ta at 3.41 Å beneath it as cut"}, "method": {"name": "r²SCAN on a slab", "program": "dft", "known_error": "In our r²SCAN tests, work functions were 0.2 eV too low on average and up to 0.7 (37 faces of 16 crystals), and five elements' mean surface energies within 21% of measurement; compounds' are untested."}, "notes": ["The surface stress is rough: in our test on one face of a metal, it went from 0.8 to 1.9 N/m with the mesh and the thickness.", "The cut leaves half of one plane on each side, and a face that ends in a whole plane can have very different values.", "The cut breaks 63.1 Nb–Nb (2.85 to 3.33 Å) bonds per nm², for the two new faces together.", "The slab is bare and stoichiometric. A learned potential (PET-OMat) chose its cut and starting positions, from which r²SCAN relaxed it. A reconstruction may have been missed, and no other thickness was tried.", "The values leave out spin–orbit coupling."], "values": {"surface_energy_J_per_m2": 2.54, "work_function_eV": 3.78, "tensile_surface_stress_averaged_over_directions_N_per_m": 1.6, "outer_atoms_move_out_from_slab_middle_A": {"Nb": -0.4}}, "structure": {"cell": {"a": 4.638, "b": 9.409, "c": 9.913}, "sites": [["Ta", "2a", 0, 0, 0], ["Nb", "2d", 0.5, 0, 0.5], ["Nb", "4h", 0, 0.2537, 0.5], ["Nb", "4i", 0, 0, 0.3327], ["Nb", "4j", 0.5, 0, 0.168], ["Nb", "8l", 0, 0.2513, 0.1665]], "relaxed_in": "r²SCAN", "starting_structure": "a guess, made by putting other elements into another crystal's structure, and relaxing or resizing it with learned potentials", "slab": {"atoms": 48, "thickness_A": 13.6, "surface_cell": {"a": 7.22, "b": 9.28, "gamma": 108.7}}}, "ground_state": {"method": "r²SCAN", "program": "dft", "energy_above_hull_meV_per_atom": 1, "magnetic_order": "none"}, "notes_on_the_results": {"notes": ["Another cut of this face gives 2.55 J/m², as the mean of its two sides."]}, "run_times": {"this_property": ["The learned potential PET-OMat, first guess at the structure, which DFT may not use (12 atoms): 14 s on 4 vCPUs (AMD EPYC).", "The learned potential PET-OMat, screening and relaxations of candidate slabs, 4 runs (at most 112 atoms): from 24 s (1 face) to 3.2 min (14 faces) on 16 vCPUs (AMD EPYC), summing to 5.2 min.", "r²SCAN relaxation in a fixed cell, 4 runs (cell with vacuum): from 35 s (60 atoms, 16 k-points, 5 steps) to 2.4 min (48 atoms, 20 k-points, 7 steps) on 16 vCPUs, summing to 4.5 min.", "r²SCAN single point, 8 runs: from 33 s (36 atoms, 72 k-points, cell with vacuum) to 2.7 min (48 atoms, 48 k-points, cell with vacuum) on 16 vCPUs, summing to 11 min.", "Together these used 5.6 vCPU-hours.", "These runs were for 4 cuts of its faces together."]}}